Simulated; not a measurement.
{"formula": "BaNiO3", "space_group": "P6_3/mmc", "property": "point defect", "of": {"defect": "Ni vacancy"}, "method": {"name": "HSE06 supercell at one k-point, with the atoms held where r²SCAN left them after a search in PBEsol, and corrected for its size", "program": "VASP 6.6.1, with our DFT code for the band gap and the permittivities, and pydefect 0.10.1 for the correction", "known_error": "This sort of defect wasn't checked systematically, but donors' levels deeper than 0.1 eV were 0.3 eV from measured ones on average, and anion vacancies' 0.5 eV."}, "notes": ["Charges from +2 to −4 were calculated, in a supercell of 60 atoms whose images lie 9.6 Å apart. There, at one mean-value k-point, away from Γ, VASP relaxed 42 defect structures with PBEsol, and then, with r²SCAN, the best at each charge that the defect held. A relaxation stops, often at its first step in the second functional, once it is predicted to gain under 4 meV more in the first or 8 meV in the second, and that gain is counted. One that runs out of steps may have up to 50 meV left. The size correction (after Kumagai and Oba) uses a static permittivity of 12 to 103 by axis.", "VASP then ran HSE06 on six of the defect's structures and on the perfect cell, with the atoms held. Those are the states that were stable in r²SCAN or might become so, and the hybrid hasn't tested any other charge. The valence-band top is the perfect cell's highest level, moved by r²SCAN's step from its k-point to the true top, and the gap of 3.3 eV is HSE06's by our DFT code.", "At a charge of −2 or above, the vacancy's holes can bond the anions around it in many ways. So further starting structures brought those anions together, or moved one towards the empty site. The most promising new structures, if any, were also relaxed in r²SCAN, and count where it finds them clearly lower. A still lower one isn't ruled out.", "Only the nearest neighbours are listed, so longer bonds may be left out. The host's Ni may turn high-spin beside a defect, which wasn't sought, so lower states may have been missed.", "In such a compound of Ni, HSE06's gap may be too wide as well as too narrow, and the levels' depths err with it.", "The remaining notes are on the crystal's structure and ground state.", "The gap in r²SCAN is typically 20 to 30% too narrow, by our tests."], "caution": "Some of these results are doubtful; see the notes after them.", "values": {"host_band_gap_eV": 3.25, "stable_charges": null, "transition_levels": [{"charges": "+1/-1", "above_valence_band_eV": null, "below_conduction_band_eV": null}, {"charges": "-1/-4", "above_valence_band_eV": null, "below_conduction_band_eV": null}]}, "structure": {"cell": {"a": 5.65, "c": 4.779}, "sites": [["Ba", "2c", "1/3", "2/3", 0.25], ["Ni", "2a", 0, 0, 0], ["O", "6h", 0.8533, 0.7066, 0.25]], "relaxed_in": "r²SCAN", "starting_structure": "a calculated one from the Materials Project"}, "ground_state": {"method": "r²SCAN", "program": "our DFT code", "energy_above_hull_meV_per_atom": 0, "magnetic_order": "none"}, "notes_on_the_results": {"notes": ["In a hybrid, at least one of this crystal's defects came out stable throughout the gap with its spin spread over many atoms. So the host's own atoms probably take moments in any cell that has spin, which then lies far too low beside those that were run without it. No charge or level here is settled.", "As the Fermi level rises through the gap, the defect's charge seems to go from +1 to −1, then −4. (+1/−1) isn't settled, and came out 1.56 eV above the valence-band top and 1.69 eV below the conduction-band bottom. It takes more than one electron at once, but there the charge 0 lies 0.05 eV higher, so near that a negative U isn't shown. (−1/−4) isn't settled: at a charge of −3, the search for a trapped hole found only one that has at most a quarter of its orbital on any one atom, and whose depth this method can't give. Whatever that state's energy, the charges −2 and −4 cross 1.68 eV above the valence-band top and 1.57 eV below the conduction-band bottom. The charge of −1 may not be stable at all, since the state at a charge of −3 may lie lower.", "Counting from the valence-band top, the study from r²SCAN's energies, in the same gap, has (+2/+1) at 0.95 eV; (+1/0) at 1.45 eV; (0/−1) at 1.50 eV; (−1/−2) at 1.76 eV; (−2/−4) unsettled at 2.03 eV. Not all of that study's levels are settled.", "At a charge of −4, its 6 nearest O (at first 1.87 Å away) move about 0.25 Å outwards. At a charge of −1, with one unpaired electron and 59% of the atoms' spin on two O, its 6 nearest O (at first 1.87 Å away) move by up to 0.4 Å outwards and 0.5 Å inwards, and two O have formed a bond of 1.45 Å. At a charge of +1, with one unpaired electron and 81% of the atoms' spin on two O and one Ni, one O atom nearby moves 1.5 Å, and then has 2 O at 1.41 to 1.49 Å.", "At a charge of +1, HSE06 leaves a force of 1.9 eV/Å, net of any in the perfect cell, on an atom, so that state might gain up to some tenths of an eV by relaxing.", "These further numbers aren't settled. By HSE06's own states, at +2, +1, 0, −1, −2 and −4, (−1/−4) lies 1.49 eV below the conduction-band bottom.", "The remaining notes are on the crystal's structure and ground state.", "The crystal's relaxation began in space group P6_3mc with 10 atoms in the primitive cell, and ended within 0.03 Å of the higher symmetry of space group P6_3/mmc."]}, "run_times": {"this_property": ["Our DFT code, r²SCAN single point (10 atoms, 80 k-points): 7 s on 4 vCPUs (AMD EPYC).", "Our DFT code, HSE06 single point with band energies (10 atoms, 80 k-points, bands at 2 k-points): 26 s on 16 vCPUs (AMD EPYC).", "Our DFT code, r²SCAN single point with band energies (10 atoms, 150 k-points, bands at 4 k-points): 11 s on 4 vCPUs (AMD EPYC).", "Our DFT code, r²SCAN DFPT Γ-point phonons, permittivity and Born charges with their ground state (10 atoms, 150 k-points, further k-points of its own for the field's response): 18 s on 16 vCPUs (AMD EPYC).", "Our DFT code, r²SCAN DFPT Γ-point phonons with their ground state (10 atoms, 576 k-points): 32 s on 16 vCPUs (AMD EPYC).", "pydefect, finite-size charge corrections, 49 runs: 1 to 5 s each on 4 vCPUs, summing to 2.1 min.", "Its runs, timed or not, include those on the perfect crystal, and the semilocal search for the defect's structures."]}}